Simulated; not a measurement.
{"formula": "Y3NiRh2", "space_group": "P4/mmm", "property": "optical response and colour of a metal", "method": {"name": "r²SCAN", "program": "dft", "known_error": "In our tests on 21 metals, its reflectance near 633 nm missed the measured one by 4 percentage points in the median, but by 19 to 28 in copper, TiN and AuAl₂, and in an earlier test by 38 in VN."}, "notes": ["The spectrum is that of independent particles, without local fields or spin–orbit coupling. The free electrons' damping isn't calculated, but taken as 0.1 eV. The transitions between bands are smeared by 0.1 eV, and their lifetimes, which would smooth peaks and dips, are left out.", "A reflectance is a flat surface's at normal incidence, and the colour is that of its mirror reflection in daylight. They and ε are means over polarisations. The film is free-standing and has that mean ε, and the sunlight is AM1.5G. The sphere is far smaller than the wavelength, and a value for a range is a mean over photon energy. The dip is the lowest clear local minimum from 390 to 750 nm, and its place is only rough.", "The lowest plasmon is taken as the first energy at which ε₁ rises through zero with an ε₂ under 2, or under 5 if that zero is sharp. The strongest peak of energy loss can lie far higher. Over 8 eV ε₁ often grazes zero, so the plasmon can be many eV wide, and another zero could have counted. Its energy hasn't been tested against measurement."], "values": {"unscreened_plasma_energy_of_free_electrons_eV": 4.63, "least_unscreened_plasma_energy_over_polarisations_eV": 4.23, "polarisation_of_plasmon_and_onset": "along c", "lowest_plasmon_eV": 10.47, "interband_onset_eV": null, "reflectance_percent": {"450 nm": 37, "550 nm": 41, "633 nm": 52, "650 nm": 54}, "permittivity_at_633_nm": {"ε1": -4.0, "ε2": 9.3}, "dip_in_reflectance": {"wavelength_nm": 500, "reflectance_percent": 36}, "interband_ε2": {"0.5 eV": 77, "0.75 eV": 47, "1 eV": 28, "1.25 eV": 18, "1.5 eV": 13, "2 eV": 8.8, "3 eV": 10, "5 eV": 8.8}, "plasmonic_quality_−ε1/ε2_at_633_nm": 0.43, "colour_CIELAB": {"L*": 71, "a*": 7, "b*": 6, "C*": 10}, "sunlight_absorbed_by_an_opaque_piece_percent": 40, "daylight_through_a_10_nm_film_percent": 45, "width_of_hyperbolic_range_eV": 0.0, "absorption_of_a_small_sphere_in_water_um2_per_um3": {"400 to 700 nm": 23, "700 to 1350 nm": 6.7}, "mean_interband_ε2_from_800_to_2500_nm": 34}, "structure": {"cell": {"a": 3.386, "c": 10.304}, "sites": [["Y", "1a", 0, 0, 0], ["Y", "2g", 0, 0, 0.3356], ["Ni", "1d", 0.5, 0.5, 0.5], ["Rh", "2h", 0.5, 0.5, 0.1685]], "relaxed_in": "r²SCAN", "starting_structure": "a calculated one from the Alexandria database"}, "ground_state": {"method": "r²SCAN", "program": "dft", "energy_above_hull_meV_per_atom": 24, "magnetic_order": "none"}, "notes_on_the_results": {"notes": ["The free electrons' plasma energy is 4.63 eV (4.2 across c and 5.3 along c). The plasmon is given for light polarised along c, where the crystal conducts best. That polarisation's ε₁ first rises through zero at 2.39 eV, but with an ε₂ of 7.9 that is too damped to count as a plasmon. The lowest zero that is sharp, or has little loss, is the plasmon at 10.47 eV.", "Up to 8 eV, the mean ε₂ of the transitions between bands has a local peak of 11 at 4.0 eV. For light polarised along c, the ε₂ of the transitions between bands is already over 1 at 0.3 eV, the lowest energy that is looked at, so no onset is given. A clear window, in which it stays under 1 just above the plasmon, is looked for only where the plasmon lies under 5 eV.", "At 633 nm, depending on the polarisation, it reflects 51% across c and 54% along c, a contrast of 3 points.", "The absorption of a small sphere of it in water has no strong, clear peak between 0.5 and 5 eV, but rises to 50 μm² per μm³ by 5 eV. The sphere's plasmon needs ε₁ near −3.5 and a small ε₂.", "From 4.72 eV to 4.87 eV, ε₁ is negative for one polarisation and positive for another, and that is the widest of several such stretches. But to count as hyperbolic it has to be larger in size than ε₂ in both, and no such range is 0.05 eV wide. Within that stretch it comes nearest at 4.82 eV, where ε is 0.38 + 8.6i across c and −0.42 + 8.7i along c."]}, "run_times": {"this_property": ["r²SCAN single point with independent-particle optics (6 atoms, 486 k-points, 110 bands, k·p interpolation between the k-points): 96 s on 4 vCPUs (Intel Xeon)."]}}